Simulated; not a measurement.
{"formula": "Al0.969B0.031P", "space_group": "F-43m", "property": "random alloy", "of": {"alloy": "Al1-xBxP", "x": 0.031}, "method": {"name": "r²SCAN on a special quasirandom cell of 130 atoms, at 0 K and without the entropy of mixing; the gap is HSE06's without spin–orbit coupling, self-consistent on one k-point, plus what a dense mesh adds in the end members, and with degenerate band edges averaged", "program": "The DFT code, and icet 4.0 for the arrangement", "known_error": "In our tests on 14 alloys of tetrahedral semiconductors, the gap (with spin–orbit coupling, where that was calculated) was on average 0.2 eV narrower than the measured one (mostly at low temperature)."}, "notes": ["A point with no name holds a band edge of an end member, and in the alloy may lie on a valley's slope.", "The gap with spin–orbit coupling is HSE06's, less the 0.02 eV that the coupling takes from the end members' gaps in r²SCAN, in proportion.", "In our tests two codes' mixing energies differed by up to 1.3 meV per atom, which here would be 0.09 eV in the interaction parameter.", "The cell holds only 2 B atoms, so it is a rough stand-in for a random alloy, above all for the bowing.", "The distances are means over each shared site's 4 nearest atoms.", "Our list of phases has no other structure of this formula, so none was compared.", "Coordinates of k are in the reciprocal axes of the conventional cell."], "values": {"band_gap_eV": 2.24, "band_gap_with_spin_orbit_eV": 2.22, "gap_type": "indirect", "valence_top_at": "Γ", "conduction_bottom_at": "X", "gaps_to_the_conduction_edge_at_other_points_eV": {"near k = (0.83, 0, 0)": 2.42}, "bowing_at_this_x_eV": 1.2, "end_members_gaps_in_this_structure_eV": {"AlP": 2.29, "BP": 1.96}, "mixing_energy_meV_per_atom": 20.8, "interaction_parameter_eV_per_shared_site": 1.397, "formation_energy_eV_per_atom": -0.717, "density_g_per_cm3": 2.36, "volume_Å3_per_atom": 20.24, "volume_above_vegards_law_percent": 0.0, "mean_nearest_neighbour_distances_Å": {"Al–P": 2.37, "B–P": 2.07}}, "structure": {"cell": {"a": 5.45}, "sites": [[{"Al": 0.969, "B": 0.031}, "4a", 0, 0, 0], ["P", "4c", 0.25, 0.25, 0.25]], "relaxed_in": "r²SCAN", "starting_structure": "one between the relaxed AlP and BP, both begun in the structure of AlP, which is a measured one from the Crystallography Open Database"}, "ground_state": {"method": "r²SCAN", "program": "dft", "energy_above_hull_meV_per_atom": 21}, "notes_on_the_results": {"notes": ["The bowing is of the gap from Γ to X, which is 2.29 eV in AlP and 2.06 in BP.", "The structure is the supercell's average, in AlP's symmetry, and the atoms lie up to 0.31 Å from its sites. A learned potential took the relaxation's first steps, and DFT finished it.", "The formation energy is relative to fcc Al, α-rhombohedral B and black P (measured enthalpies usually start from red P or else from white P, which lies higher)."]}, "run_times": {"this_property": ["The learned potential PET-MAD, first guess at the structure, which DFT may not use, 2 runs (2 atoms): 9 to 13 s each on 4 vCPUs.", "r²SCAN single point, 6 runs (2 atoms): from 3 s (6×6×6 k-mesh, spin-polarised) to 10 s (520 k-points) on 4 vCPUs, summing to 33 s.", "r²SCAN relaxation, 2 runs (2 atoms): 3 s (6×6×6 k-mesh, 4 steps) and 5 s (7×7×7 k-mesh, 5 steps) on 4 vCPUs.", "r²SCAN relaxation (130 atoms, 2×2×2 k-mesh, 4 steps): 97 s on 16 vCPUs (AMD EPYC).", "r²SCAN single point with band energies, 8 runs (2 atoms): from 3 s (6×6×6 k-mesh, bands at 27 k-points) to 5 s (7×7×7 k-mesh, bands at 13 k-points) on 4 vCPUs, summing to 30 s.", "r²SCAN single point with band energies (130 atoms, 1 k-point, bands at 7 k-points): 61 s on 16 vCPUs (AMD EPYC).", "The learned potential PET-MAD, relaxations of the shaken end members, with the choice of their supercell (130 atoms): 48 s on 4 vCPUs (Intel Xeon).", "HSE06 single point with band energies, 4 runs (2 atoms, bands at 4 k-points): from 5 s (6×6×6 k-mesh) to 10 s (65 k-points) on 16 vCPUs (AMD EPYC), summing to 25 s.", "icet and the learned potential PET-MAD, search for a special quasirandom structure, and its relaxation to start DFT from (130 atoms): 27 s on 4 vCPUs (Intel Xeon).", "r²SCAN+SOC single point with band energies, 2 runs (2 atoms, 65 k-points, bands at 4 k-points): 5 to 6 s each on 4 vCPUs (AMD EPYC).", "HSE06 single point with unfolded bands (130 atoms, 1 k-point, bands at 3 k-points): 17 min on 16 vCPUs (AMD EPYC).", "Together these used 5.4 vCPU-hours.", "Its runs, timed or not, include those on its pure end members."]}}